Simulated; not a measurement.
{"property": "adsorption energy", "adsorbate": "PH3", "adsorbate_name": "phosphine", "adsorbate_formula": "H3P", "surface": "bare Au(111)", "series": ["Adsorption of the hydrides of Si, P, S and Cl on bare Au(111), changing the element", "Adsorption of PH3 on the close-packed faces of bare metals, changing the metal"], "definition": "The energy of the slab with one adsorbate, less those of the relaxed clean slab and the free adsorbate, so that a negative one means binding. It has no zero-point, thermal or spin–orbit term.", "method": "Plane-wave PAW DFT, with a dipole correction and Gaussian smearing of 0.2 eV, extrapolated to none. r²SCAN+rVV10 relaxed the slabs at a cutoff of 570 eV with a shifted 2×2 mesh, and their energies are single points with a shifted 4×4 mesh. rev-vdW-DF2, vdW-DF2 and RPBE each relaxed the lowest structure and its references again, with no search of its own (so a looser form may be lower in it) and with the slab scaled to its own lattice, at 510 eV (570 for vdW-DF2). The free adsorbate is in a box, at Γ with 0.01 eV of smearing. The DFT code's cutoffs are the middle of a smooth edge, and its single points have its search for lower electronic states. The slab's runs have no spin.", "slab": "The slab was cut from the bulk crystal, with 4 atomic layers. The lowest 2 are held at the bulk's places. Its cell has 64 Au, and one adsorbate on one side, which is 0.86 per nm².", "search": "The learned potential PET-MAD with D3 and another learned potential proposed poses from 208 starts and 48 further moves. DFT took a few steps in 7 trials, and went on to relax 4. The search was for the whole molecule, and didn't look for its reactions, whose products may lie much lower. Starts were put in contact, so a barrier may lie between the gas and a structure here.", "known_errors": "Against 16 measured energies of NH₃ and small organic molecules on Cu, Ag, Au and Pt, r²SCAN+rVV10 failed our check. It missed them by 0.22 eV on average (31% of their mean), always binding too strongly, and changes between like cases by 0.22 eV (42%). The other methods' errors in the energies were 11% in rev-vdW-DF2, 34% in vdW-DF2 and 55% in RPBE (4 cases). None of those adsorbates had P. Against the RPA on its own structures, on Cu, Ru, Mo and TiN, r²SCAN+rVV10 bound molecules more strongly by 0.42 eV on average (44%, in 38 cases), and atoms and radicals by 0.45 eV (12%, in 17). rev-vdW-DF2 did so by 21% and 13%. In 70 random cases, two searches that were at least as thorough as this one differed by over 0.05 eV in five (by up to 1.2 eV, or about 50%), and in a sixth only one of them found a minimum with the molecule whole. So a lower structure is missed in a few per cent or more. In 25 cases, 1.3 to 2 times the area moved the energy by 0.02 eV on average (1%), and 0.19 at most. On ten metallic faces two more held layers moved CO's and O's energies by 0.06 eV on average (2%), and by 0.13 at most.", "notes": ["The slab lacks the real face's herringbone reconstruction."], "adsorption_energy_eV": {"r²SCAN+rVV10": -0.94, "rev-vdW-DF2": -0.8, "vdW-DF2": -0.52, "RPBE": -0.29}, "agreement": "The 4 functionals agree on the sign. They span 0.65 eV, or 69% of r²SCAN+rVV10's value.", "log10_of_the_desorption_rate_per_s": {"about": "Only an estimate, which takes the binding energy for the barrier. Its prefactor of 1e15 per second is assumed, and could be off by two or three powers of ten. Each 0.1 eV of error in the energy is about another, and r²SCAN+rVV10 mostly binds too strongly, so the true rate is probably higher, and may lie outside the range. A reaction may come first.", "150 °C": {"r²SCAN+rVV10": 4, "range_over_the_functionals": [4, 12]}, "300 °C": {"r²SCAN+rVV10": 7, "range_over_the_functionals": [7, 12]}}, "in_r²SCAN+rVV10": {"geometry": {"about": "A bond here is a distance within 0.4 Å of the sum of two covalent radii, or 0.3 Å with H.", "binding": "Its P is bonded to 1 Au of the surface.", "bonds_to_the_surface": {"adsorbate P (which had bonds to 3 H) to surface Au": {"ang": [2.35], "bond_index_ICOBI": [0.38]}}, "height_of_its_lowest_P_over_the_outermost_Au_ang": 2.43, "its_most_changed_bonds_free_and_adsorbed_ang": {"P–H": [[1.419, 1.408], [1.419, 1.408], [1.419, 1.409]]}, "angles_free_and_adsorbed_deg": {"at its bonded P": [[92.8, 92.8, 92.8], [99.4, 99.4, 99.4]]}, "largest_move_in_the_slab_but_for_H_ang": {"Au": 0.08}, "shortest_distance_to_its_periodic_images_ang": 9.45}, "parts_of_the_energy_eV": {"straining_the_slab": 0.06, "straining_the_adsorbate": 0.08, "joining_the_two_in_those_shapes": -1.08}, "rVV10's_term_within_the_whole_eV": -0.25, "bader_charges_e": {"net_on_the_adsorbate's_atoms": 0.35, "at_its_closest_bonds_before_and_after": {"adsorbate P (which had bonds to 3 H)": [1.52, 1.84], "surface Au": [-0.03, -0.04]}}, "dipole_of_the_free_adsorbate_debye": 0.64, "work_function_clean_and_covered_eV": [5.26, 4.43], "d_band_centre_of_the_clean_site_from_the_fermi_level_eV": {"Au": -3.66}, "vibrations": {"about": "Harmonic and unscaled. The slab is fixed but for atoms bonded to the adsorbate (unless 6.5 or more times as heavy as their partner), so some modes are partly the slab's. The zero-point change is with all of it fixed. The adsorbed list has only modes with over 12% of their kinetic energy on the adsorbate. Modes against the surface are rough, and those under 100 cm⁻¹ aren't listed.", "free_per_cm": [2404, 2403, 2392, 1132, 1132, 1000], "adsorbed_per_cm": [2454, 2454, 2432, 1104, 1104, 962, 415, 410, 251], "change_of_zero_point_energy_on_adsorption_eV": 0.08}, "other_relaxed_structures": [{"binding": "No atom of it is within bonding distance of the surface, and it has no ordinary hydrogen bond.", "energy_from_the_same_zero_eV": -0.35}], "structure": {"about": "In Å, from the slab's nearest atom, with z along the outward normal.", "cell_ang": [[11.597, 0.0, 0.0], [-5.799, 10.044, 0.0], [0.0, 0.0, 24.0]], "adsorbate": ["P 0.02 0.00 2.35", "H 0.08 1.24 3.02", "H -1.08 -0.58 3.02", "H 1.07 -0.67 3.01"], "nearest_atoms_of_the_slab": ["Au 0.00 0.00 0.00", "Au 1.48 -2.55 -0.11", "Au 1.47 2.56 -0.11", "Au -2.95 -0.01 -0.11", "Au 2.95 0.00 -0.11", "Au -1.48 -2.55 -0.11", "Au -1.46 2.56 -0.11", "Au 4.36 -2.52 -0.08", "Au 0.00 5.04 -0.08", "Au -4.36 -2.52 -0.08"]}}, "as_the_other_functionals_relaxed_it": {"rev-vdW-DF2": {"lattice_longer_by_percent": 0.8, "bond_from_its_P_to_Au_ang": 2.38}, "vdW-DF2": {"lattice_longer_by_percent": 6.2, "bond_from_its_P_to_Au_ang": 2.46}, "RPBE": {"lattice_longer_by_percent": 2.4, "bond_from_its_P_to_Au_ang": 2.41}}, "orbital_levels_from_the_vacuum_eV": {"about": "An empty level within 1.2 eV of the vacuum is left out.", "r²SCAN+rVV10": {"free_adsorbate": {"highest_filled": -6.95}}}, "runs_below": "They are those on the slab with its adsorbate, and any that ran out of memory. The references' had like inputs, and are left out with their warnings. The first steps were stopped after six on purpose, which the DFT code can call a failure.", "run_times": ["relaxations with a learned potential, and not DFT (68 atoms): 7 s on one shared H100.", "search for poses with the learned potential PET-MAD-S 1.6.0 and D3 (68 atoms): 571 s on 16 vCPUs (Intel Xeon).", "r²SCAN+rVV10 first steps from several poses in the DFT code, 2 runs (68 atoms): 772 to 1,131 s each on 8 vCPUs (Intel Xeon).", "r²SCAN+rVV10 relaxation (68 atoms): 173 s on 8 vCPUs (AMD EPYC).", "r²SCAN+rVV10 forces at displaced structures, for vibrations, in the DFT code (68 atoms): 1,787 s on 8 vCPUs (AMD EPYC).", "r²SCAN+rVV10 single point, 3 runs (68 atoms): 185 to 945 s each on 16 vCPUs (AMD EPYC, Intel Xeon).", "rev-vdW-DF2 relaxation (68 atoms): 120 s on 8 vCPUs (Intel Xeon).", "rev-vdW-DF2 single point (68 atoms): 197 s on 16 vCPUs (Intel Xeon).", "vdW-DF2 relaxation (68 atoms): 516 s on 8 vCPUs (Intel Xeon).", "vdW-DF2 single point (68 atoms): 89 s on 16 vCPUs (AMD EPYC).", "RPBE relaxation (68 atoms): 181 s on 8 vCPUs (Intel Xeon).", "RPBE single point (68 atoms): 107 s on 16 vCPUs (Intel Xeon)."]}